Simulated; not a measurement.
{"formula": "Cs3LaPu2S6", "space_group": "C2/m", "property": "Bader charges", "method": {"name": "r²SCAN+rVV10, with Bader's analysis of the density", "program": "our DFT code", "known_error": "In our tests on over 100 crystals, our DFT code's and VASP's mean charges of an element differed by 0.01 e in the median, and by about 0.3 e at most, in perchlorates, where our DFT code's match a calculation with all the electrons."}, "notes": ["A Bader charge is not an oxidation state: in a salt it's usually smaller, and in an alloy it also counts how the atoms share the space.", "Our own script averages the atoms' charges, and gives any maximum of the density on a bond between two like atoms of a non-metal or metalloid to those atoms.", "The values leave out spin–orbit coupling.", "The remaining notes are on the crystal's structure and ground state.", "A partly filled 5f shell has several states in r²SCAN, and a calculation can end in one that is up to 0.1 eV per atom above the lowest, with another gap and another ranking of the magnetic orders.", "r²SCAN puts the filled 5f levels of plutonium too high and the empty ones too low, so the real gap may be much wider than r²SCAN's.", "r²SCAN+rVV10 can choose the wrong magnetic order, or give one to a crystal that really has none."], "caution": "The crystal's structure or ground state is in some doubt; see the notes after the results.", "values": {"mean_charges_e": {"Cs": 0.78, "La": 1.92, "Pu": 1.84, "S": -1.32}, "mean_basin_volumes_Å3": {"Cs": 36.8, "La": 21.5, "Pu": 21.1, "S": 32.8}}, "structure": {"cell": {"a": 7.337, "b": 12.626, "c": 8.369, "beta": 107}, "sites": [["Cs", "2a", 0, 0, 0], ["Cs", "4g", 0, 0.3351, 0], ["La", "2d", 0, 0.5, 0.5], ["Pu", "4h", 0, 0.1668, 0.5], ["S", "4i", 0.2211, 0, 0.6849], ["S", "8j", 0.2324, 0.3294, 0.6862]], "relaxed_in": "r²SCAN+rVV10", "starting_structure": "a calculated one from the Alexandria database"}, "ground_state": {"method": "r²SCAN+rVV10", "program": "our DFT code", "energy_above_hull_meV_per_atom": 3, "magnetic_order": "ferromagnetic", "kind_of_order_is_decided_in_this_method": false}, "notes_on_the_results": {"notes": ["The remaining notes are on the crystal's structure and ground state.", "The ground state's moments on plutonium are the spins alone, without the orbital moments that spin–orbit coupling brings. The real moments on plutonium, and their order, may be quite different, or they may vanish.", "The magnetic order is undecided, since the lowest states are too close to rank with confidence.", "The gap depends on the order: in r²SCAN+rVV10 and on the same k-points, another state, with opposed spins and no net moment, has a gap that is 0.18 eV wider."]}, "run_times": {"this_property": ["Our DFT code, r²SCAN+rVV10 single point with Bader charges (12 atoms, 120 k-points, spin-polarised): 78 s on 16 vCPUs (Intel Xeon)."]}}